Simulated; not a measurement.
{"formula": "Tl2HgNp3O12", "space_group": "C2/m", "property": "magnetic ordering temperature, exchange couplings and magnons", "method": {"name": "r²SCAN fit to collinear orders' energies, with a classical Monte Carlo", "program": "The DFT code and UppASD 6.0.2", "known_error": "Our tests had too few crystals with such spins to give its error."}, "notes": ["These values belong to the calculated collinear order, which may well not be the real one, and another order would have others.", "The couplings are from the energies of collinear orders, with the relaxed crystal held. 10 runs were made, in cells of up to 36 atoms. The k-meshes have 30 to 36 points.", "The Curie–Weiss temperature is much rougher than an ordering temperature, and can have the wrong sign where couplings compete.", "With the same couplings, quantum spins S would have mean-field and Curie–Weiss temperatures (S + 1)/S times as large as these classical ones.", "An element's sites are numbered as they come in the structure.", "The remaining notes are on the crystal's structure and ground state.", "A partly filled 5f shell has several states in r²SCAN, and a calculation can end in one that is up to 0.1 eV per atom above the lowest, with another gap and another ranking of the magnetic orders. An order of the 5f electrons can distort a crystal far more here than it really does: in our tests it strained a cubic one by 3.5%.", "The ground state's moments on neptunium are the spins alone, without the orbital moments that spin–orbit coupling brings. The real moments on neptunium, and their order, may be quite different, or they may vanish.", "r²SCAN puts the filled 5f levels of neptunium too high and the empty ones too low, so the real gap may be much wider than r²SCAN's, as it was by 1.5 to 2 eV in our tests of three dioxides.", "With spin–orbit coupling a gap in r²SCAN is usually too narrow, so it needn't be nearer the real one than the gap without.", "r²SCAN can choose the wrong magnetic order, or give one to a crystal that really has none."], "caution": "The crystal's structure or ground state is in some doubt; see the notes after the results.", "values": {"curie_temperature_K": null}, "structure": {"cell": {"a": 12.868, "b": 7.944, "c": 7.246, "beta": 119.32}, "sites": [["Tl", "4i", 0.3269, 0, 0.5344], ["Hg", "2a", 0, 0, 0], ["Np", "2c", 0, 0, 0.5], ["Np", "4e", 0.25, 0.25, 0], ["O", "4i", 0.083, 0, 0.3185], ["O", "4i", 0.2527, 0, 0.1102], ["O", "8j", 0.1179, 0.1842, 0.6842], ["O", "8j", 0.1378, 0.3025, 0.069]], "relaxed_in": "r²SCAN", "starting_structure": "a calculated one from the Alexandria database"}, "ground_state": {"method": "r²SCAN", "program": "dft", "energy_above_hull_meV_per_atom": 54, "magnetic_order": "ferromagnetic", "kind_of_order_is_decided_in_this_method": false}, "notes_on_the_results": {"notes": ["Because of the f moments of Np, none of the figures below is given as a value.", "They are fitted to E = −Σ J e·e over pairs of unit vectors, so a positive J favours parallel spins. There are 4 couplings, out to 8.0 Å, which take in those of longer bonds. The fit misses the energies by 0.00 meV per spin, where those energies span 0.65 meV per spin. The spins are Np1 1.0 μB, by the orders' net moments. Spin–orbit coupling is left out, and the functional describes the f moments of Np badly, so what follows may be far from the truth.", "The chief couplings in meV, each with the first atom's number of such neighbours: Np1–Np1 +0.11 (2 at 7.25 Å), 0.00 (4 at 7.56 Å), 0.00 (2 at 7.94 Å), +0.10 (4 at 8.00 Å).", "All of one atom's couplings add up to: Np1 +0.66 meV.", "In the model this order is stable against every small turn, so no spiral, canting or other order lies lower.", "In a classical Monte Carlo (UppASD) it orders at 1.8 K, against 2.5 K in mean field. The Curie–Weiss temperature is +2.5 K for these classical spins.", "Magnons, by UppASD's linear spin-wave theory without anisotropy: their band is 2.6 meV wide, and the stiffness D of ħω = Dq² is 10 meV Å², the geometric mean of three principal values that run from 6.4 to 26. That is an exchange stiffness A of 0.01 pJ/m.", "The remaining notes are on the crystal's structure and ground state.", "The crystal's relaxation began in space group R-3m with 18 atoms in the primitive cell, and didn't keep that symmetry.", "The magnetic order is undecided, since the lowest states are too close to rank with confidence."]}, "run_times": {"this_property": ["r²SCAN single point, 10 runs (36 atoms, spin-polarised): from 33 s (30 k-points) to 7.8 min (32 k-points) on 16 vCPUs, summing to 20 min.", "UppASD, classical Heisenberg Monte Carlo temperature scan with the model's ground state and spin waves (1 spin and 6 couplings per cell, supercells of some thousands of spins): 19 s on 16 vCPUs (AMD EPYC).", "Together these used 5.4 vCPU-hours."]}}